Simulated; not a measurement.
{"formula": "Na2CdGe2S6", "space_group": "Cc", "property": "a U for most anions' p and metals' d shells, and the gap", "method": {"name": "ACBN0, starting from the crystal as relaxed in r²SCAN", "program": "Octopus 16.4; Quantum ESPRESSO 7.5", "run_in": "PBEsol+U by ACBN0", "as_run": ["Octopus calculated a U, less its J, for each shell below, from its own orbitals and occupations by ACBN0, self-consistently in PBEsol, without spin or spin–orbit coupling and with no atom moved."], "by_quantity": ["band gap: PBEsol with ACBN0's U's"], "in_general": "ACBN0 gives most anions' p shells and most metals' filled or filling d shells a U, from their Hartree–Fock energy, self-consistently in PBEsol without spin–orbit coupling. Its orbitals aren't orthogonalised, which can change gaps by 1 eV. A magnet starts from its ground state's order, and its orbitals' states aren't searched. On 67 crystals, four magnetic, our tests missed measured gaps by 0.5 eV on average, and by up to 2.4. Octopus calculates the U's and the bands, and Quantum ESPRESSO checks the gap with the same U's. Our own scripts read the gaps from them."}, "notes": ["Octopus calculated a U, less its J, for each shell below, from its own orbitals and occupations by ACBN0, self-consistently in PBEsol, without spin or spin–orbit coupling and with no atom moved.", "The band edges were sought on the k-mesh, and at the ground state's own edges and nearest valleys."], "values": {"band_gap_by_ACBN0_in_eV": 3.26, "mean_U_of_the_most_electronegative_anion's_p_shell_by_ACBN0_in_eV": 4.6}, "structure": {"cell": {"a": 7.338, "b": 12.692, "c": 11.657, "beta": 98.74}, "sites": [["Na", "4a", 0, 0.0091, 0], ["Na", "4a", 0.109, 0.3001, 0.6366], ["Cd", "4a", 0.1693, 0.2503, 0.2895], ["Ge", "4a", 0.0419, 0.6385, 0.512], ["Ge", "4a", 0.3565, 0.0234, 0.7637], ["S", "4a", 0.0962, 0.0553, 0.2746], ["S", "4a", 0.1125, 0.4327, 0.8468], ["S", "4a", 0.304, 0.3417, 0.1265], ["S", "4a", 0.3497, 0.1864, 0.8159], ["S", "4a", 0.3707, 0.2804, 0.485], ["S", "4a", 0.3908, -0.0012, 0.575]], "relaxed_in": "r²SCAN", "starting_structure": "a measured one from the Crystallography Open Database"}, "notes_on_the_results": {"notes": ["Hubbard U: Cd 4d 6.71, Ge1 3d 20.74, Ge2 3d 20.74, S1 3p 4.54, S2 3p 4.51, S3 3p 4.67, S4 3p 4.57, S5 3p 4.72 and S6 3p 4.51 eV. No other shell gets one. A state counts towards a U by its share on that shell, so the U is smaller, often by half, where the shell's band mixes with another.", "Band gap: those U's give 3.26 eV (Quantum ESPRESSO, which checks it, gives 3.29 eV). It is direct. In plain PBEsol, on the same structure, the gap is 2.25 eV."]}, "run_times": {"this_calculation": ["Octopus, PBEsol ACBN0 self-consistent DFT+U ground state with a second run without U (22 atoms, 2×2×2 k-mesh, 44×44×70 real-space grid): 59 min on 16 vCPUs (AMD EPYC)."]}}